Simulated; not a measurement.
{"step": "Ni(acac)* + H* → Ni* + Hacac*", "abbreviations": {"Hacac": "acetylacetone (enol), C5H8O2", "acac": "acetylacetonate, C5H7O2"}, "face": "NiAl(100)", "about": "Part of a network of reactions for the thermal atomic layer deposition of NiAl on itself. The slab was cut from the crystal at rev-vdW-DF2's lattice (a = 2.881 Å), and is 8.6 Å thick, with its lowest 57% of atoms held and Al outermost. In rev-vdW-DF2 its surface energy is 26% above that of the lowest face that was tried, (110), at chemical potentials midway between those of the film's equilibria with its two neighbouring solids. In rev-vdW-DF2's tests of this slab with Cl, CO and an adatom, a finer k-mesh than the energies' moved an energy of adsorption by up to 0.02 eV (1.4%), a wider cell (where the site was the same) by 0.007 eV (0.4%), and more held layers by 0.03 eV (1.9%), where the percentages are of those energies' mean size.", "method": "Plane-wave PAW DFT in our DFT code. rev-vdW-DF2 made the structures and vibrations, from starts that learned potentials proposed, and r²SCAN+rVV10, optB88-vdW and RPBE are single points on those structures. optB88-vdW is close kin to rev-vdW-DF2, so their agreement shows little, and RPBE has no dispersion, so it binds large fragments too weakly. A star marks what is adsorbed. Each fragment is alone in its cell on a clean face, where a film that grows is crowded and rough. Energies are electronic, with no zero-point energy unless they say so. The slab is Al48Ni36, with its lowest 48 atoms held, in a cell of 1.00 nm² by 25 Å, with a dipole correction. Its k-mesh is 2×2 shifted for structures and 3×3 shifted for energies, which are extrapolated from a Gaussian smearing of 0.2 eV. Each energy had a search for lower electronic states. rev-vdW-DF2's also tested for a magnet, and the other methods have spin only where it found one. Wavenumbers are with the slab held still, so by the reduced mass the stretch of a bond to one of its atoms is too low, by up to about half where that atom is much the lighter. Reactants and products are each at their lowest found, and apart, from runs that aren't among those timed here. Atoms count as bonded within 1.22 times the sum of their covalent radii plus 0.1 Å, and hollows of different stacking aren't told apart.", "search": "The learned potential PET-MAD began 32 scans, and refined the lowest, which it also tried at 24 other places. Another learned potential climbed from 32 copies of the lowest tops. DFT tried 1 of the lowest paths, and a lower one may exist. Moves between sites and conformers are taken to be faster than the step. One calculator jumped between all these structures, which is the likely cause of any warning on its trajectory's energy.", "known_errors": ["Against 15 barriers of small molecules on Ru, Rh, Ir and NiAl, derived from measurements (three are those of functionals that match molecular beams, one of them RPBE), the mean absolute error was 0.41 eV (46% of the mean size) in rev-vdW-DF2, 0.50 (55%) in r²SCAN+rVV10, 0.35 (39%) in optB88-vdW and 0.16 (18%) in RPBE. On average rev-vdW-DF2 put the 7 from the gas 0.56 eV (77%) too low, the 5 splittings on the surface 0.29 eV (31%) too low and the 3 recombinations 0.28 eV (22%) too high. In rev-vdW-DF2, 29 differences between them of over 0.2 eV (0.87 on average) were 58% off, and 86% had the right sign. So rev-vdW-DF2 missed our pass mark (0.2 eV and 25%, with differences under 50% off and 85% right in sign). RPBE met it. Trends between faces are barely tested. No measured case had a halogen, a precursor or a large ligand, or was on Mo or a silicide.", "In all 26 whole reactions that were checked against tabulated enthalpies (of metal halides, carbonyls and RuO₄), all four methods put the way from the gaseous precursor to the film too far uphill, by a mean 1.6 to 1.9 eV a molecule (47% to 57% of the mean size). Their spread doesn't show this error, and how it's shared among the steps is unknown.", "A random 162 steps were searched again on PET-MAD alone, about three times as hard and from another seed. In rev-vdW-DF2 its top was over 0.1 eV lower (about 14% of a typical barrier) in 24, and that much higher in 11. Only 10 of the lower ones were converged saddles that lead to the products, and those were at most 0.5 eV lower.", "As a test of the program alone, VASP made r²SCAN+rVV10 single points on the same structures for 1099 steps of smaller fragments without spin. Its barriers differed from our DFT code's by a mean 0.004 eV (0.6% of their mean size), and by at most 0.03."], "outcome": "The top is a saddle that was converged on DFT's forces, with a negative curvature along its mode. DFT relaxations from its two sides gave the structures before and after it. Those could stop at 0.05 eV/Å, so either may be a shelf and no true minimum. It's the highest point of a path of several stages, not all of which DFT followed. The Ni–C distance is already 2.47 Å in the minimum before this saddle, which is past what counts as a bond. ", "top_above_the_reactants_eV": {"rev-vdW-DF2": 1.83, "r²SCAN+rVV10": 2.06, "optB88-vdW": 1.93, "RPBE": 1.96, "range": "0.23 eV, 12% of their mean size (0.23 eV without RPBE)"}, "reaction_energy_eV": {"rev-vdW-DF2": 0.4, "r²SCAN+rVV10": 0.47, "optB88-vdW": 0.49, "RPBE": 0.3, "range": "0.19 eV, 46% of their mean size (0.09 eV without RPBE)", "signs": "agree"}, "rates": {"about": "By transition-state theory, at kT/h over the highest in free energy of the top and the two sides, with no tunnelling, diffusion or count of equivalent paths. Where two fragments meet, a constant is per site, and is to be multiplied by both coverages. The adsorbate's atoms vibrate harmonically on a rigid slab, with imaginary modes and those under 50 cm⁻¹ raised to that, which understates the entropy of what is loosely bound.", "°C": [200, 300, 400], "forward": {"rev-vdW-DF2_zero_point_change_to_the_top_eV": -0.1, "rev-vdW-DF2_prefactor_over_the_top_at_300_°C_per_s": "1.6e+12", "log10_rate_constant_per_s": {"rev-vdW-DF2": [-6.2, -3.0, -0.7], "r²SCAN+rVV10": [-8.7, -5.0, -2.4], "optB88-vdW": [-7.3, -3.8, -1.4], "RPBE": [-7.6, -4.1, -1.6], "range": [2.5, 2.0, 1.7], "range_without_RPBE": [2.5, 2.0, 1.7]}}, "backward": {"rev-vdW-DF2_zero_point_change_to_the_top_eV": -0.26, "rev-vdW-DF2_prefactor_over_the_top_at_300_°C_per_s": "3.2e+12", "log10_rate_constant_per_s": {"rev-vdW-DF2": [-0.1, 2.2, 3.8], "r²SCAN+rVV10": [-1.7, 0.8, 2.6], "optB88-vdW": [-0.2, 2.1, 3.7], "RPBE": [-2.5, 0.2, 2.1], "range": [2.4, 2.0, 1.7], "range_without_RPBE": [1.6, 1.4, 1.2]}}}, "in_rev-vdW-DF2": {"apart": {"Ni(acac)*": "Ni to 4 Al and 1 Ni; O to 1 Al (×2); C to 1 Al (×2)", "H*": "H to 1 Al", "Ni*": "Ni to 4 Al", "Hacac*": "O to 1 Al (×2); C to 1 Al (×2)"}, "along_the_path": {"before": {"eV_against_the_top_on_the_structures_mesh": -1.81, "parting_Ni1–C6_Å": 2.47, "forming_O15–H16_Å": 3.45, "bonded": "Ni to 4 Al and 1 Ni; C to 1 Al (×3); O to 2 Al (×2); H to 1 Al"}, "top": {"eV_against_the_top_on_the_structures_mesh": 0.0, "parting_Ni1–C6_Å": 2.08, "forming_O15–H16_Å": 1.3, "bonded": "Ni to 4 Al; O to 2 Al; C to 1 Al (×2); O to 1 Al"}, "after": {"eV_against_the_top_on_the_structures_mesh": -0.42, "parting_Ni1–C6_Å": 2.25, "forming_O15–H16_Å": 0.99, "bonded": "Ni to 4 Al and 1 Ni; C to 1 Al (×3); O to 2 Al; O to 1 Al"}}, "at_the_top": {"bonds_to_the_slab_Å": {"Ni1–Al(s)": [2.23, 2.41, 2.43, 2.62], "O7–Al(s)": [1.9, 1.93], "C8–Al(s)": [2.02], "C10–Al(s)": [2.26], "O15–Al(s)": [1.89]}, "own_bonds_Å": {"Ni1–C6": 2.08, "C2–C6": 1.52, "C6–O7": 1.53, "C6–C8": 1.54, "C8–C10": 1.57, "C10–C11": 1.52, "C10–O15": 1.48}, "bader_charge_e": -4.16, "bader_charges_e": {"Ni1": -1.19, "C2": 0.02, "C6": 0.11, "O7": -1.39, "C8": -0.62, "C10": -0.11, "C11": 0.03, "O15": -1.22}, "work_function_eV": {"clean": 4.22, "with_it": 4.0}, "largest_move_of_a_slab_atom_Å": 0.36, "wavenumbers_cm-1": "1314i 103 117 143 163 184 199 214 230 245 255 264 287 337 367 378 451 475 530 577 584 660 707 820 872 926 935 981 1010 1022 1042 1070 1090 1095 1222 1340 1349 1408 1416 1423 1435 2863 2886 2904 2941 2971 2996 3010", "structure_Å": "Ni1 0.00 0.00 1.34; C2 -1.21 -1.19 3.40; H3 -1.43 -0.12 3.52; H4 -2.01 -1.75 3.92; H5 -0.26 -1.41 3.91; C6 -1.14 -1.63 1.95; O7 -2.53 -1.31 1.38; C8 -0.84 -3.13 1.74; H9 -1.48 -3.70 2.44; C10 0.60 -3.72 1.88; C11 0.93 -4.27 3.26; H12 1.94 -4.68 3.29; H13 0.85 -3.48 4.03; H14 0.22 -5.07 3.52; O15 1.60 -2.67 1.56; H16 1.09 -1.47 1.62; Al(s) -0.44 2.34 0.24; Al(s) 1.87 0.87 0.10; Al(s) -2.10 0.09 0.12; Al(s) 0.27 -1.49 -0.29; Al(s) -3.61 -2.15 0.05; Al(s) -1.33 -3.75 -0.12; Al(s) 0.96 -5.23 0.23; Al(s) 2.63 -2.99 0.02"}}, "run_times": ["a search for a fragment's poses with the learned potential PET-MAD (99 atoms): 815 s on 16 vCPUs (AMD EPYC).", "a search for a step's saddles with the learned potential PET-MAD (100 atoms): 2,197 s on 16 vCPUs (AMD EPYC).", "rev-vdW-DF2 search for a saddle and its ends in our DFT code, with the learned potential PET-MAD choosing the steps, 3 runs (100 atoms): 167 to 1,447 s each on 16 vCPUs (AMD EPYC, Intel Xeon).", "rev-vdW-DF2 relaxation of a slab in our DFT code (84 atoms): 53 s on 16 vCPUs (Intel Xeon).", "rev-vdW-DF2 single point on a slab in our DFT code, with a search for lower electronic states, 3 runs (84 to 100 atoms): 25 to 516 s each on 16 vCPUs (AMD EPYC, Intel Xeon).", "r²SCAN+rVV10 single point on a slab in our DFT code, with a search for lower electronic states, 2 runs (84 to 100 atoms): 214 to 261 s each on 16 vCPUs (Intel Xeon).", "optB88-vdW single point on a slab in our DFT code, with a search for lower electronic states, 2 runs (84 to 100 atoms): 37 to 44 s each on 16 vCPUs (AMD EPYC).", "RPBE single point on a slab in our DFT code, with a search for lower electronic states, 2 runs (84 to 100 atoms): 29 to 58 s each on 16 vCPUs (AMD EPYC, Intel Xeon).", "searches for saddles and their ends with a learned potential, and not DFT (100 atoms): 20 s on one shared H100.", "rev-vdW-DF2 force constants of an adsorbate by finite differences in our DFT code, 3 runs (100 atoms): 349 to 878 s each on 16 vCPUs (AMD EPYC, Intel Xeon)."]}